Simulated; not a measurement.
{"formula": "HfTiO4", "space_group": "P-1", "property": "vacancy", "of": {"defect": "Ti vacancy", "charge": 0}, "method": {"name": "r²SCAN supercell, relaxed in a fixed cell", "program": "dft", "known_error": "In 25 pure metals the vacancy's energy was 0.3 eV from the measured one on average and up to 1.1 eV off, and five vacancies other than O's in compounds with a gap were 0.2 to 1.1 eV too low; no alloy or metallic compound was checked, and of magnetic compounds only two oxides, whose O vacancies were 0.3 and 0.9 eV too high."}, "notes": ["Those differ slightly, which adds to the error of any difference between the runs, and can by itself fail a check.", "It is in a supercell of 96 atoms that repeats every 10.7 Å.", "In the compound the chemical potential of Ti is at most its element's, and wherever it is lower, the vacancy costs less by as much.", "Only the neutral defect was calculated, though in a crystal with a gap a charged one may cost less.", "The values leave out spin–orbit coupling.", "The remaining notes are on the crystal's structure and ground state.", "In a wide-gap oxide of Ti, V, Nb, Ta, Mo or W, the gap in r²SCAN is typically 0 to 15% below the measured edge of absorption, by our tests."], "caution": "Some of these results are doubtful; see the notes after them.", "values": {"formation_energy_with_its_atom_put_in_its_element_eV": 13.97, "element_as": "ω-Ti (space group P6/mmm, lower in r²SCAN than its usual form)", "change_of_net_moment_muB": 0.0}, "structure": {"cell": {"a": 4.88, "b": 5.021, "c": 5.354, "alpha": 94.65, "beta": 92.22, "gamma": 94.22}, "sites": [["Hf", "2i", 0.0248, 0.2801, 0.2184], ["Ti", "2i", 0.473, 0.2427, 0.6911], ["O", "2i", 0.218, 0.0831, 0.8826], ["O", "2i", 0.2474, 0.5915, 0.0779], ["O", "2i", 0.2557, 0.524, 0.5628], ["O", "2i", 0.291, 0.0434, 0.3849]], "relaxed_in": "r²SCAN", "starting_structure": "an ordered model of a disordered alloy, made by putting other elements into a structure from the Materials Project or the Crystallography Open Database and relaxing it with the learned potential PET-OMat"}, "ground_state": {"method": "r²SCAN", "program": "dft", "energy_above_hull_meV_per_atom": 16, "magnetic_order": "none"}, "notes_on_the_results": {"notes": ["With no atom moved, it would take 18.92 eV in a run without spin, and perhaps far less with spin.", "Relaxing moves the nearest atoms: 5 O by between 1.05 Å inwards and 0.30 Å outwards. That counts only the distance from the site, and the whole move is up to 1.96 Å. The distances that shorten by 0.4 Å or more, to under 3.6 Å, are 2 O–O from 2.94 to 1.43 Å, 1 Hf–O from 4.78 to 3.15 Å, 2 Hf–O from 4.28 to 3.19 Å, 1 O–Ti from 3.78 to 3.05 Å, 1 O–O from 3.18 to 2.61 Å, 1 O–O from 4.08 to 2.72 Å and 1 more, which may include new bonds.", "The crystal's gap in r²SCAN is 3.64 eV, and the vacancy leaves 2.0 electrons in it, about 0.7 eV above the valence band. Further filled levels lie up to about 0.2 eV above the valence band.", "A learned potential (PET-OMat) gave DFT its first guess. It also pushed the atoms around this vacancy to look for other minima, and found 13 low ones, of which DFT took the six lowest. One of those led DFT to the form that counts. Such a search can miss a still lower one. Six further starting structures for DFT had a new bond or two between the vacancy's anions. Those gave no clearly lower form. Also relaxed: the same site from a starting structure with bonded anions, 0.66 eV higher (its largest move is O's 1.67 Å, its shortest new contact is O–O at 1.42 Å and its highest filled level lies about 0.9 eV above the valence band); the same site from another pushed guess, 0.71 eV higher (its largest move is O's 0.94 Å and its shortest new contact is O–O at 1.32 Å); the same site from another pushed guess, 0.76 eV higher (its largest move is O's 1.67 Å, its shortest new contact is O–O at 1.40 Å and its highest filled level lies about 0.6 eV above the valence band); the same site from another pushed guess, 0.79 eV higher; the same site from another pushed guess, 0.81 eV higher; the same site from a starting structure with bonded anions, 1.32 eV higher; the same site from a starting structure with bonded anions, 1.50 eV higher; the same site from a starting structure with bonded anions, 2.02 eV higher; the same site from a starting structure with bonded anions, 2.59 eV higher."]}, "run_times": {"this_property": ["The learned potential PET-OMat, relaxations of a supercell with a vacancy (95 atoms, 1 defect position): 1.9 min on 16 vCPUs (Intel Xeon).", "r²SCAN relaxation in a fixed cell, 18 runs (8 k-points): from 78 s (96 atoms, 6 steps) to 9.1 min (95 atoms, spin-polarised, 14 steps) on 16 vCPUs (AMD EPYC), summing to 67 min.", "r²SCAN single point, 29 runs (95 atoms): from 50 s (8 k-points) to 2.1 min (8 k-points, spin-polarised) on 16 vCPUs (AMD EPYC), summing to 42 min.", "r²SCAN single point, 2 runs (12 atoms): 7 s (64 k-points) and 13 s (216 k-points) on 4 vCPUs (Intel Xeon 6975P-C).", "r²SCAN single point, 2 runs (95 atoms, 8 k-points, spin-polarised): 4.5 to 4.9 min each on 16 vCPUs (AMD EPYC).", "Together these used 32 vCPU-hours.", "Its runs, timed or not, include those on the perfect crystal, but not any shared ones behind its element's energy."]}}